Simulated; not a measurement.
{"formula": "MgScZr2N4", "space_group": "Imma", "property": "pair of antisites", "of": {"defect": "Mg and Zr on each other's sites", "charge": 0}, "method": {"name": "r²SCAN supercell, relaxed in a fixed cell", "program": "dft", "known_error": "It wasn't checked against measurement; in our tests larger cells changed it by up to 0.52 eV, and may change it by more where the two atoms aren't neighbours or leave their sites."}, "notes": ["Two nearby atoms of unlike elements, from among Mg, Sc and Zr, were exchanged in a supercell of 96 atoms that repeats every 11.1 Å, and all atoms were relaxed in the fixed cell.", "An element's sites are numbered in the order in which the structure lists them."], "structure": {"cell": {"a": 6.386, "b": 6.409, "c": 9.051}, "sites": [["Mg", "4a", 0, 0, 0], ["Sc", "4c", 0.25, 0.25, 0.25], ["Zr", "4b", 0, 0, 0.5], ["Zr", "4d", 0.25, 0.25, 0.75], ["N", "8h", 0, -0.001, 0.2515], ["N", "8i", 0.2451, 0.25, 0.5014]], "relaxed_in": "r²SCAN", "starting_structure": "a calculated one from the Alexandria database"}, "values": {"energy_to_exchange_two_nearby_atoms_eV": -0.26}, "ground_state": {"method": "r²SCAN", "program": "dft", "energy_above_hull_meV_per_atom": 17, "magnetic_order": "none"}, "notes_on_the_results": {"notes": ["The cheapest pair is Mg–Zr1 (3.19 Å), whose exchange takes −0.26 eV. Since that is below zero, the crystal is lower with some atoms exchanged than in this order.", "The mean distance to the atoms that were nearest to each site goes from 2.28 to 2.27 Å with Zr on Mg's site (6 N) and from 2.24 to 2.27 Å with Mg on Zr1's site (6 N).", "A learned potential (PET-OMat) gave DFT its first guesses, and found no other low minimum by pushing the atoms around this pair, leaving aside any in which it goes back. Also relaxed: Sc–Zr1 (3.20 Å), 0.16 eV higher; Mg–Zr2 (3.20 Å), 0.20 eV higher; Sc–Zr2 (3.20 Å), 0.22 eV higher; Mg–Sc (3.20 Å), 0.30 eV higher. That comparison is only on the relaxation's coarser k-points."]}, "run_times": {"this_property": ["The learned potential PET-OMat, relaxations of a supercell with an antisite pair (96 atoms, 5 defect positions): 30 s on 16 vCPUs (AMD EPYC).", "r²SCAN relaxation in a fixed cell, 6 runs (96 atoms, 20 k-points): from 59 s (4 steps) to 2.5 min (5 steps) on 16 vCPUs, summing to 10 min.", "r²SCAN single point, 12 runs: from 30 s (16 atoms, 810 k-points) to 3.8 min (96 atoms, 20 k-points, spin-polarised) on 16 vCPUs, summing to 24 min.", "r²SCAN single point (16 atoms, 120 k-points): 8 s on 4 vCPUs (AMD EPYC).", "Together these used 9.4 vCPU-hours.", "Its runs, timed or not, include those on the perfect crystal."]}}